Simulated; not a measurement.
{"material": "amorphous Zn₆₈In₂₄W₈ oxide", "family": "amorphous oxide semiconductors", "design": {"base": "Zn", "second": "W", "second_percent": 8, "third": "In", "third_percent": 24, "fourth": null, "fourth_percent": 0}, "nominal_atomic_percent": {"In": 10.53, "O": 56.14, "W": 3.51, "Zn": 29.82}, "method": "The learned potential PET-MAD-S 1.6 cooled 6 melts of about 101 atoms (starting temperature 2800 to 3400 K) at 62 to 75 K/ps, with its pressure corrected to DFT's, to 45% of their starting temperature, and then to 300 K in a few ps. r²SCAN+rVV10 then relaxed each glass's atoms and volume at 0 K. Springs kept the hot anions from pairing. So fast a quench leaves more disorder than a real glass has, and the composition may really crystallise or unmix. VASP then calculated the cells in r²SCAN+rVV10 at one k-point, without spin. A cell counts as relaxed if no force is over 0.15 eV/Å. A learned potential proposes how the ions follow a strain or a field, and directions in which it slides are pinned. That can leave one cell's modulus a fifth too high. The moduli are Voigt's averages, an upper bound. Neighbours are counted within 1.32 times the cation's usual distance to its three nearest anions, and their means are over the cations. The mean bond length averages each kind of bond's median. The formation energy is from the elements' crystals and molecules, whose runs had their own cutoff and k-meshes, with no correction. The electrons' responses are plain r²SCAN's. ε∞ is from our DFT code, by perturbation theory on a 3×3×3 mesh, with the cells as VASP had relaxed them. The ions' part of κ is VASP's, with Born charges from a finite field at one k-point. The spectrum is VASP's, of independent electrons on a 3×3×3 mesh, with the empty bands raised by HSE06's shift. Tauc's line is fitted where α is 30,000 to 200,000 per cm, and no gap is given where it ends well below the cells' lowest transitions. The index is at 633 nm, from our DFT code's ε∞, with that spectrum's dispersion.", "check_against_measurements": {"summary": "Against measurements on dense films and bulk glasses of oxides and oxynitrides, this method's mean error, and its root-mean-square error in a change, were: density 1% low and 5% (45 cases); Young's modulus 18% low and 21% (29 cases); index 1% high and 3% (34 cases); dielectric constant κ 3% low and 37% (76 cases); Tauc gap 13% low and 23% (31 cases, and 1 with no value). Over amorphous materials of all sorts, they were 1% high and 2% for 50 bond lengths, and 1% high and 13% for 53 coordination numbers. No formation energy or thermal conductivity was compared. Those cases had ε∞ from VASP's finite field at one k-point, so the index and κ with our DFT code's ε∞ haven't been compared with measurements.", "properties": {"density": {"bar": "met", "least_change_taken_as_resolved": "12%"}, "Young's modulus": {"bar": "missed, with an error in a change of 21% (23% among films), against a bar of 11% and 64% for predicting no change", "least_change_taken_as_resolved": "26%"}, "refractive index": {"bar": "missed, with an error in a change of 4.1% among films, against a bar of 3.5% and 19% for predicting no change", "least_change_taken_as_resolved": "7%"}, "dielectric constant κ": {"bar": "missed, with an error in a change of 37% (45% among films), against a bar of 15% and 90% for predicting no change", "least_change_taken_as_resolved": "57%"}, "mean bond length": {"bar": "missed, with an error in a change of 2.7% among films, against a bar of 2% and 22% for predicting no change", "least_change_taken_as_resolved": "4%"}, "mean coordination number": {"bar": "missed, with an error in a change of 13% (15% among films), against a bar of 10% and 69% for predicting no change", "least_change_taken_as_resolved": "17%"}}}, "density_g_per_cm3": {"mean": 6.171, "standard_error": 0.036, "cells": 6}, "youngs_modulus_gpa": {"mean": 86.166, "standard_error": 3.724, "cells": 6}, "refractive_index": {"mean": 2.146, "standard_error": 0.01, "cells": 4}, "static_dielectric_constant": {"mean": 14.434, "standard_error": 0.636, "cells": 4}, "mean_coordination": {"mean": 4.551, "standard_error": 0.024, "cells": 6}, "mean_bond_length_angstrom": {"mean": 2.018, "standard_error": 0.004, "cells": 6}, "formation_energy_ev_per_atom": {"mean": -1.699, "standard_error": 0.007, "cells": 6}, "reuss_lower_bound_on_youngs_modulus_gpa": 77.38, "neighbours": {"In": {"O": {"number": 5.344, "median_distance_angstrom": 2.142}}, "O": {"In": {"number": 1.009, "median_distance_angstrom": 2.142}, "W": {"number": 0.324, "median_distance_angstrom": 1.866}, "Zn": {"number": 2.224, "median_distance_angstrom": 1.984}}, "W": {"O": {"number": 5.238, "median_distance_angstrom": 1.866}}, "Zn": {"O": {"number": 4.189, "median_distance_angstrom": 1.984}}}, "notes_on_the_results": {"remarks": ["HSE06's highest filled and lowest empty levels at Γ, which may be a defect's, lie 2.65, 2.39, 2.67, 2.66 eV apart in the cells. It puts the six levels on each side of the gap 1.15 eV further apart, on average, than r²SCAN does.", "No Tauc gap is given, since the fitted line ends below the cells' lowest transitions.", "The cells' own indices are 2.167, 2.153, 2.145, 2.118, and those cells' mean density is 6.143 g/cm³."]}, "run_times": ["r²SCAN response to a field in our DFT code, 4 runs (97 to 104 atoms): 32 to 40 s each on one H100."]}